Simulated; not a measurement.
{"defect": "a vacancy of O", "place": "1.1 Å into the amorphous Al₂O₃ from interface 1, the upper (110) face of In₀.₅Ga₀.₅As under Al₂O₃", "stack": "Al₂O₃ on In₀.₅Ga₀.₅As(110)", "series": ["the O vacancy in a stack of Al₂O₃ on In₀.₅Ga₀.₅As(110), by its depth at interface 1, the upper (110) face of In₀.₅Ga₀.₅As under Al₂O₃"], "model": "The clean cell has 262 atoms and is 11.8 × 12.5 Å in the plane. It repeats 18 Å of In₀.₅Ga₀.₅As and 12 Å of amorphous Al₂O₃, with no vacuum. The cell is a periodic stack of 18 Å of In₀.₅Ga₀.₅As(110), at its own r²SCAN lattice in the plane, and 12 Å of amorphous Al₂O₃, of about 3.2 g/cm³. The alloy is ordered, with In and Ga in alternate (110) planes, and Ga in the outer ones. The channel's two faces have 8 Ga–O, 4 As–Al, 2 Ga–H and 2 As–H bonds. The film has just enough oxygen to close every shell. The learned potentials NEP89 and PET-MAD melted the film and cooled it over about 110 ps, with restraints that kept the faces' chosen bonds, the layers and a small dipole, and kept it from crystallising. It was chosen from several such quenches for a clean gap and a weak field in the channel, in r²SCAN. r²SCAN made and undid 12 defects in it, to let it settle, and relaxed its atoms and its period. A real interface has many local structures, and this is only one model. Its faces' As was allowed to bond to the film's metal but not to O, which sets a large dipole. Six As and two Ga atoms there are threefold. In HSE06 the film's bands, and probably its defects' levels with them, lie 1.5 eV lower against the channel than on a cation-terminated (001) face, and the barrier for electrons is 1.2 eV in place of 2.8. Measured barriers are nearer the latter.", "method": "Plane-wave PAW DFT in our DFT code, with waves that fade out about a cutoff of 510 eV and end at 561, the one k-point (¼, ¼, ¼) and 0.01 eV of Gaussian smearing. The meta-GGA r²SCAN and the screened hybrid HSE06 each relaxed all the atoms, at a fixed lattice. The learned potential PET-MAD, which knows no charge, relaxed 46 starts near this site and proposed 10 forms. Rough neutral single points, and then the relaxed states' orbitals, suggested which charges could be stable with the Fermi level between about -1.6 and 1.4 eV on HSE06's scale below. No charge past ±4 was tried, nor past ±2 in a cell that differs from the clean one only by an O atom or an added H. r²SCAN relaxed the likeliest forms, and some that were built by rule, with the charge +2, +1 or 0. In each charge that it held, it also relaxed any new form among the lowest two that another learned potential found from those forms and 32 or more distortions. That search had two rounds, whose starts and forms are counted together, repeats included. The second had more and other distortions, and handed up to twice as many forms to r²SCAN. HSE06 relaxed the lowest of them and further starts, with the charge +2, +1 or 0. Each charge's lowest state was then solved again, in every functional, with a free spin and a search for lower electronic states. A charge counts only if it stays at the defect. Its periodic images are removed by this study's own solution of Komsa and Pasquarello's model, with a Gaussian charge and a fitted dipole between layers of calculated permittivity, lined up at the far atoms. As a check, HSE06 relaxed each state again in a cell of twice the area, without that search. A layer's band edges are calculated apart, in the same functional on a k-mesh, and lined up by the potential at its inner atoms. They are the bulk material's, and lack a thin layer's confinement, though a monolayer's are those of the lone sheet. A crystal's have r²SCAN's shift from spin–orbit coupling, which nothing else has, and a glass's lie in the tails of its bands. No energy has vibrations or temperature.", "known_errors": "Against 10 measured levels of dangling bonds at Si and SiC under SiO₂, HSE06 was 0.58 eV off on average (28% of the gap). That failed our check, as it did no better between like cases than predicting no change. On Si its +1/0 levels were on average 0.31 eV too low (28%), and its 0/−1 levels 0.13 eV too high (12%). On SiC those of a C adatom over a second-layer C, which may not be the measured centre, were 2.01 eV too high (62%). Against 46 measured levels of main-group defects in bulk crystals, placed in the middle of such stacks' channels, HSE06 gave a value for 43, and was 0.13 eV off on average (7% of the gap). That missed our marks, but beat predicting no change between like cases. Against 24 measured levels of transition metals placed likewise, HSE06 was 0.18 eV off on average (13% of the gap). That passed our check. Against 9 measured levels in insulators, which are less surely assigned, HSE06 gave a value for 7, and was 0.54 eV off on average (8% of the insulator's calculated gap), mostly too low. That missed our marks, but beat predicting no change between like cases. Against 36 measured valence offsets at insulators, HSE06 was 0.73 eV off on average (36% of their size), mostly too low. That missed our marks, but beat predicting no change between like cases. HSE06's isotropic hyperfine couplings were a median of 22% from 9 measured ones. That missed our marks, but beat predicting no change between like cases. This stack's HSE06 barrier for holes from In₀.₅Ga₀.₅As into amorphous Al₂O₃, as a mean over its interfaces, is 1.04 eV (39%) over one laboratory's measurement. This stack's HSE06 barrier for electrons from the valence edge of In₀.₅Ga₀.₅As into amorphous Al₂O₃, as a mean over its interfaces, is 1.63 eV (48%) under the median of 2 laboratories' measurements. A 4×4 k-mesh moved r²SCAN's formation energies of seven defects by up to 0.03 eV (about 1%) in a stack on Si that is 12 Å wide, and a Si vacancy's by 0.18 eV (about 5%) in one of 11 Å. The search for forms had one round unless the method says two, and it can miss a lower one, above all in a glass. After one round, a harder search put some charge over 0.1 eV lower in r²SCAN in 18 of 70 random defects, by 0.55 eV on average (19% of those formation energies) and up to 1.3. After two, a third round did so in 8 of 50 others, by 0.47 eV on average (23% of those formation energies) and up to 1.0. A state with fewer than two unpaired electrons had our DFT code's light search for lower electronic states, and its standard one lowered none of 180 such states. In 139 defects, VASP's r²SCAN levels on the same structures differed by 0.02 eV on average (0.8% of the first layer's HSE06 gap).", "notes": ["In HSE06 these atoms have left their sites in the clean stack, by up to 1.8 Å: in charge +2, Al189. The energies and levels of such a charge include that rearrangement.", "In charge +1 the atoms ended in different forms in HSE06 and r²SCAN, so part of their difference is one of structure.", "A cell of twice the area moves HSE06's energy of charge +2 by -0.19 eV, so the values aren't converged to better than that.", "No vacancy was annealed. An ionic glass can close up around an ionised one, so charge +2 may reach lower forms, which would raise its levels. In two bulk cells of amorphous IGZO, anneals gained 0.5 to 0.9 eV, though much of that may have been the glass's own ageing.", "The defect may have further levels in its own layer's wider gap, since a charge whose orbital lies in the bands of In₀.₅Ga₀.₅As can't be kept on it here.", "A level within about 1 eV of an edge of amorphous Al₂O₃ may be that of a carrier which the glass traps by itself, beside the defect.", "At a level outside the gap of In₀.₅Ga₀.₅As, one of the two charges would in time give its carrier to those bands. It stays at the defect here, since this thin cell's gap is wider or its own atoms hold it."], "conventions": "Edges, levels and orbitals count from each functional's own valence edge of In₀.₅Ga₀.₅As, where that layer comes nearest to the defect. A formation energy has the Fermi level there, and exchanges atoms with O₂ molecules. Atoms keep their numbers in the clean stack. The near atoms' places count from the defect's centre, with z across the layers. Each is at its periodic image nearest that, so a bond may cross the cell's edge. An IAO charge is an atom's charge in our DFT code's intrinsic atomic orbitals. A distortion includes any shift of whole layers against each other, which so small a cell can exaggerate.", "the_site_in_the_clean_stack_in_HSE06": {"atoms": [{"atom": "O193", "bonds_angstrom": ["Al 1.676", "Al 1.752"], "bond_angles_degrees": [124.0], "iao_charge": -0.93}], "distances_between_its_neighbours_angstrom": [3.03]}, "band_edges_eV": {"HSE06": {"In₀.₅Ga₀.₅As": {"valence": 0.0, "conduction": 0.52}, "amorphous Al₂O₃": {"valence": -4.05, "conduction": 1.39}}, "HISS": {"In₀.₅Ga₀.₅As": {"valence": 0.0, "conduction": 0.84}, "amorphous Al₂O₃": {"valence": -4.64, "conduction": 1.86}}, "TASK": {"In₀.₅Ga₀.₅As": {"valence": 0.0, "conduction": 0.83}, "amorphous Al₂O₃": {"valence": -3.72, "conduction": 2.4}}, "r²SCAN": {"In₀.₅Ga₀.₅As": {"valence": 0.0, "conduction": 0.19}, "amorphous Al₂O₃": {"valence": -3.43, "conduction": 0.94}}, "G₀W₀ from HSE06, in the bulk crystal, on HSE06's scale, with no like correction to the defect's levels": {"known_error": "G₀W₀'s edges aren't shown to be better than the hybrids'. It has no vertex terms or vibrations, its gap of Si is 1.41 eV, or 26% over the 1.12 measured at room temperature, and a start from r²SCAN made seven crystals' gaps 6 to 15% narrower.", "In₀.₅Ga₀.₅As": {"valence": -0.53, "conduction": 0.14}}}, "lowest held charges as the Fermi level rises through the gap of In₀.₅Ga₀.₅As": {"HSE06": ["+2"], "HISS": ["+2", "0"], "TASK": ["+2", "0"], "r²SCAN": ["+2"]}, "charge_transition_levels": [{"charges": "+2/+1", "eV": {"HSE06": 1.27, "HISS": 1.48, "TASK": 1.32, "r²SCAN": 1.01}, "against In₀.₅Ga₀.₅As": {"over the conduction edge": ["HSE06", "HISS", "TASK", "r²SCAN"]}, "in_HSE06": {"both_charges_can_be_the_lowest": false, "mass_weighted_distortion_angstrom_root_u": 16.1, "note": "The two charges differ in their bonds, so the distortion and any relaxation energy include that rebonding, which may have a barrier.", "from the edges of In₀.₅Ga₀.₅As, eV": {"over_valence": 1.27, "under_conduction": -0.75}, "from the edges of amorphous Al₂O₃, eV": {"over_valence": 5.32, "under_conduction": 0.12}, "eV in a cell of twice the area": 1.39}}, {"charges": "+2/0", "eV": {"HSE06": 0.52, "HISS": 0.68, "TASK": 0.57, "r²SCAN": 0.35}, "against In₀.₅Ga₀.₅As": {"over the conduction edge": ["HSE06", "r²SCAN"], "in the gap": ["HISS", "TASK"]}, "in_HSE06": {"both_charges_can_be_the_lowest": true, "mass_weighted_distortion_angstrom_root_u": 18.8, "note": "The two charges differ in their bonds, so the distortion and any relaxation energy include that rebonding, which may have a barrier.", "from the edges of In₀.₅Ga₀.₅As, eV": {"over_valence": 0.52, "under_conduction": 0.0}, "from the edges of amorphous Al₂O₃, eV": {"over_valence": 4.57, "under_conduction": 0.86}, "eV in a cell of twice the area": 0.57}}, {"charges": "+1/0", "eV": {"HSE06": -0.23, "HISS": -0.13, "TASK": -0.17, "r²SCAN": -0.32}, "against In₀.₅Ga₀.₅As": {"under the valence edge": ["HSE06", "HISS", "TASK", "r²SCAN"]}, "in_HSE06": {"both_charges_can_be_the_lowest": false, "mass_weighted_distortion_angstrom_root_u": 9.3, "note": "The two charges differ in their bonds, so the distortion and any relaxation energy include that rebonding, which may have a barrier.", "from the edges of In₀.₅Ga₀.₅As, eV": {"over_valence": -0.23, "under_conduction": 0.75}, "from the edges of amorphous Al₂O₃, eV": {"over_valence": 3.83, "under_conduction": 1.61}, "at the fixed atoms of charge +1": {"vertical_level_eV": 0.87, "relaxation_energy_eV": 1.1}, "eV in a cell of twice the area": -0.24}}], "U = E(q+1) + E(q−1) − 2E(q), in eV, by q": {"+1": {"HSE06": -1.49, "HISS": -1.61, "TASK": -1.49, "r²SCAN": -1.33}}, "charge_states": [{"charge": "+2", "formation_energy_eV": {"HSE06": 3.85, "HISS": 3.94, "r²SCAN": 4.55}, "in_HSE06": {"net_spin_moment_mu_B": 0, "atoms": [{"atom": "Al189", "bonds_angstrom": {"O114": 1.743, "O231": 1.772, "As102": 2.468, "As99": 2.561}, "bond_angles_degrees": [87.3, 92.5, 109.5, 112.5, 115.3, 138.1], "iao_charge": 0.99, "iao_charge_in_the_clean_stack": 1.32}, {"atom": "Al147", "bonds_angstrom": {"O113": 1.684, "O138": 1.799, "O180": 1.828, "O176": 1.862}, "bond_angles_degrees": [94.3, 95.4, 106.1, 113.0, 119.2, 126.4], "iao_charge": 1.34, "iao_charge_in_the_clean_stack": 1.31}, {"atom": "O113", "bonds_angstrom": {"Al147": 1.684, "Ga104": 1.848}, "bond_angles_degrees": [168.2], "iao_charge": -0.87, "iao_charge_in_the_clean_stack": -0.86}, {"atom": "Al234", "bonds_angstrom": {"O115": 1.754, "O245": 1.84, "O176": 1.845, "As97": 2.59}, "bond_angles_degrees": [93.4, 101.6, 103.9, 115.1, 116.9, 124.1], "iao_charge": 1.13, "iao_charge_in_the_clean_stack": 1.15}, {"atom": "O187", "bonds_angstrom": {"Al148": 1.764, "Al238": 1.829, "Al168": 1.852}, "bond_angles_degrees": [94.8, 97.9, 142.6], "iao_charge": -0.91, "iao_charge_in_the_clean_stack": -0.87}], "distances_across_the_defect_angstrom": {"Al189–Al147": 4.48}, "new_bonds_angstrom": {"As99–Al189": 2.56, "As102–Al189": 2.47}, "broken_bonds_angstrom": {"O113–Al234": 3.37, "O187–Al189": 3.58}, "largest_move_of_a_host_atom_angstrom": {"within 5 Å": 1.84, "beyond": 0.3}, "included_correction_for_periodic_images_eV": 0.21, "near_atoms_angstrom": {"O113": [0.03, 1.21, -0.41], "Al147": [0.79, 1.36, 1.08], "Ga104": [-1.13, 1.12, -1.85], "O138": [0.22, 0.7, 2.65], "O180": [2.51, 0.77, 1.26], "O187": [-0.49, -2.25, 1.88], "O231": [2.28, -1.91, 0.51], "O114": [-0.05, -3.03, -0.85], "Al189": [1.6, -2.51, -1.01], "O199": [-2.38, 0.05, 2.06], "As105": [-2.8, -0.65, -1.64], "Al168": [-2.28, -1.76, 1.78], "Al153": [3.53, -0.4, 0.24], "O176": [0.57, 3.14, 1.59], "Al173": [-1.45, 0.92, 3.21], "As99": [2.92, -0.65, -2.19], "Al238": [-0.65, -3.65, 0.72], "Ga106": [-1.57, -2.74, -2.12], "Al148": [0.71, -2.96, 2.96], "Al234": [1.1, 4.33, 0.28], "As97": [2.67, 3.73, -1.68], "O115": [-0.43, 5.1, -0.12], "As102": [2.91, -4.29, -2.12], "O245": [2.17, 5.29, 1.43]}}, "change of HSE06's formation energy in a cell of twice the area, eV": -0.19, "higher_forms_without_the_electronic_search": {"r²SCAN": [{"eV_higher": 0.26, "net_spin_moment_mu_B": 0, "new_bonds_angstrom": {"As99–Al189": 2.56, "As102–Al189": 2.45}, "broken_bonds_angstrom": {"O187–Al189": 3.56, "Al234–O245": 2.9}}, {"eV_higher": 0.56, "net_spin_moment_mu_B": 0, "new_bonds_angstrom": {"As102–Al189": 2.41, "Al189–O232": 1.99}, "broken_bonds_angstrom": {"O187–Al189": 3.22, "Al234–O245": 2.92}}, {"eV_higher": 1.47, "net_spin_moment_mu_B": 0, "new_bonds_angstrom": {"As99–Al189": 2.61}, "broken_bonds_angstrom": {"Al234–O245": 3.0}}]}}, {"charge": "+1", "formation_energy_eV": {"HSE06": 5.12, "HISS": 5.42, "r²SCAN": 5.57}, "in_HSE06": {"net_spin_moment_mu_B": 1, "atoms": [{"atom": "Al189", "bonds_angstrom": {"O114": 1.759, "O231": 1.762, "As99": 2.556}, "bond_angles_degrees": [85.2, 116.1, 120.5], "iao_charge": 0.85, "iao_charge_in_the_clean_stack": 1.32}, {"atom": "Al147", "bonds_angstrom": {"O138": 1.797, "O113": 1.816, "O180": 1.832, "O176": 1.924}, "bond_angles_degrees": [82.4, 90.2, 96.7, 107.3, 124.0, 139.1], "iao_charge": 1.21, "iao_charge_in_the_clean_stack": 1.31}, {"atom": "O187", "bonds_angstrom": {"Al148": 1.783, "Al238": 1.865, "Al168": 1.87}, "bond_angles_degrees": [94.8, 96.1, 140.5], "iao_charge": -0.9, "iao_charge_in_the_clean_stack": -0.87}, {"atom": "Al234", "bonds_angstrom": {"O115": 1.756, "O113": 1.836, "O176": 1.838, "As97": 2.603}, "bond_angles_degrees": [84.3, 95.7, 104.4, 118.5, 121.3, 126.5], "iao_charge": 1.14, "iao_charge_in_the_clean_stack": 1.15}, {"atom": "O245", "bonds_angstrom": {"Al258": 1.714, "Al222": 1.739}, "bond_angles_degrees": [118.8], "iao_charge": -0.93, "iao_charge_in_the_clean_stack": -0.89}], "distances_across_the_defect_angstrom": {"Al189–Al147": 3.1}, "new_bonds_angstrom": {"As99–Al189": 2.56}, "broken_bonds_angstrom": {"O187–Al189": 2.79, "Al234–O245": 2.89}, "largest_move_of_a_host_atom_angstrom": {"within 5 Å": 0.77, "beyond": 1.07}, "hirshfeld_spins": {"Al189": 0.35, "Al147": 0.19, "As99": 0.08, "O113": 0.05}, "hyperfine_couplings_MHz": [{"atom": "Al189", "isotope": "Al-27", "isotropic": 520.6, "principal_values": [487.9, 491.1, 582.9]}, {"atom": "Al147", "isotope": "Al-27", "isotropic": 149.5, "principal_values": [137.6, 138.1, 172.7]}, {"atom": "As99", "isotope": "As-75", "isotropic": 90.2, "principal_values": [58.2, 59.9, 152.4]}, {"atom": "O113", "isotope": "O-17", "isotropic": -56.6, "principal_values": [-70.4, -50.0, -49.5]}], "localised_orbitals": [{"eV": 0.81, "spin": "down", "filling": 0.0, "share_on_the_near_atoms": 0.59, "largest_shares": {"Al189": 0.21, "Al147": 0.09, "As99": 0.06, "O113": 0.05}}], "included_correction_for_periodic_images_eV": 0.02, "near_atoms_angstrom": {"Al189": [0.99, -1.44, -0.44], "Al147": [0.79, 1.29, 1.02], "O113": [0.07, 1.94, -0.52], "Ga104": [-1.17, 1.32, -2.02], "O138": [0.25, 0.69, 2.63], "O187": [-0.42, -2.16, 1.85], "O114": [-0.03, -2.83, -0.79], "O231": [2.3, -1.71, 0.71], "O180": [2.56, 0.9, 1.24], "O199": [-2.33, 0.12, 2.05], "As105": [-2.68, -0.57, -1.59], "Al168": [-2.23, -1.7, 1.78], "O176": [0.52, 3.1, 1.61], "As99": [2.85, -0.76, -2.05], "Al173": [-1.4, 0.98, 3.21], "Al153": [3.63, -0.32, 0.32], "Al234": [0.59, 3.66, -0.14], "Ga106": [-1.51, -2.7, -2.11], "Al238": [-0.59, -3.64, 0.72], "Al148": [0.77, -2.91, 2.96], "As97": [2.68, 3.64, -1.7], "O115": [-0.62, 4.93, -0.24], "Al222": [3.13, 4.23, 2.45], "O245": [2.26, 5.38, 1.47], "Al258": [2.29, -5.43, 1.92]}}, "change of HSE06's formation energy in a cell of twice the area, eV": -0.07}, {"charge": "0", "formation_energy_eV": {"HSE06": 4.89, "HISS": 5.29, "r²SCAN": 5.25}, "in_HSE06": {"net_spin_moment_mu_B": 0, "atoms": [{"atom": "Al189", "bonds_angstrom": {"O114": 1.776, "O231": 1.781, "O187": 1.969, "Al147": 2.449}, "bond_angles_degrees": [88.4, 91.7, 94.3, 97.7, 114.6, 153.0], "iao_charge": 0.84, "iao_charge_in_the_clean_stack": 1.32}, {"atom": "Al147", "bonds_angstrom": {"O113": 1.784, "O180": 1.877, "O138": 1.894, "Al189": 2.449}, "bond_angles_degrees": [90.3, 96.3, 107.0, 118.6, 118.8, 120.5], "iao_charge": 0.94, "iao_charge_in_the_clean_stack": 1.31}, {"atom": "O176", "bonds_angstrom": {"Al160": 1.752, "Al234": 1.815, "Al243": 1.973}, "bond_angles_degrees": [91.7, 94.3, 164.6], "iao_charge": -0.91, "iao_charge_in_the_clean_stack": -0.89}, {"atom": "Al234", "bonds_angstrom": {"O115": 1.758, "O113": 1.784, "O176": 1.815, "As97": 2.718}, "bond_angles_degrees": [86.8, 93.9, 97.1, 112.3, 124.0, 147.1], "iao_charge": 1.15, "iao_charge_in_the_clean_stack": 1.15}, {"atom": "O245", "bonds_angstrom": {"Al258": 1.71, "Al222": 1.727}, "bond_angles_degrees": [117.3], "iao_charge": -0.93, "iao_charge_in_the_clean_stack": -0.89}], "distances_across_the_defect_angstrom": {"Al189–Al147": 2.45}, "new_bonds_angstrom": {"Al147–Al189": 2.45, "O176–Al243": 1.97}, "broken_bonds_angstrom": {"Al147–O176": 3.27, "Al234–O245": 2.9}, "largest_move_of_a_host_atom_angstrom": {"within 5 Å": 0.95, "beyond": 1.1}, "included_correction_for_periodic_images_eV": -0.01, "near_atoms_angstrom": {"Al147": [0.71, 0.77, 0.72], "Al189": [0.64, -1.6, 0.09], "O113": [0.04, 1.97, -0.41], "O138": [0.23, 0.87, 2.55], "Ga104": [-1.23, 1.33, -2.02], "O187": [-0.32, -2.16, 1.71], "O180": [2.53, 0.8, 1.18], "O231": [2.3, -1.86, 0.69], "O114": [-0.07, -2.99, -0.75], "O199": [-2.34, 0.1, 2.05], "As105": [-2.65, -0.62, -1.58], "Al168": [-2.26, -1.72, 1.73], "Al153": [3.59, -0.41, 0.27], "Al173": [-1.43, 1.08, 3.16], "Al234": [0.47, 3.68, -0.11], "As99": [3.02, -0.76, -2.07], "Ga106": [-1.48, -2.77, -2.11], "O176": [-0.21, 3.79, 1.57], "As97": [2.7, 3.58, -1.66], "O115": [-0.56, 5.04, -0.52], "Al160": [-0.43, 4.0, 3.29], "Al243": [-1.28, 5.41, 1.18], "Al222": [3.13, 4.23, 2.45], "O245": [2.22, 5.35, 1.5], "Al258": [2.27, -5.46, 1.95]}}, "change of HSE06's formation energy in a cell of twice the area, eV": -0.09, "higher_forms_without_the_electronic_search": {"HSE06": [{"eV_higher": 0.1, "net_spin_moment_mu_B": 0, "new_bonds_angstrom": {"Al147–Al189": 2.57}, "broken_bonds_angstrom": {"Al234–O245": 2.83}}], "r²SCAN": [{"eV_higher": 0.08, "net_spin_moment_mu_B": 0, "new_bonds_angstrom": {"Al147–Al189": 2.57}, "broken_bonds_angstrom": {"Al234–O245": 2.81}}, {"eV_higher": 0.34, "net_spin_moment_mu_B": 0, "new_bonds_angstrom": {"As99–Al189": 2.57, "Ga104–Al189": 2.59, "H110–Al204": 1.93}, "broken_bonds_angstrom": {"As103–Ga104": 3.56, "Al127–O196": 2.51, "O187–Al189": 3.09, "Al234–O245": 2.94}}, {"eV_higher": 0.65, "net_spin_moment_mu_B": 0, "new_bonds_angstrom": {"As99–Al189": 2.53, "As102–Al189": 2.46}, "broken_bonds_angstrom": {"Ga98–As99": 2.86, "Ga98–O109": 2.53, "O187–Al189": 3.61, "Al234–O245": 2.96}}]}}], "to_add_to_HSE06's_formation_energies_eV": {"with O from amorphous Al₂O₃ that is in equilibrium with the element Al": -5.0}, "agreement_of_the_functionals": {"formation_energies_of_one_sign": "3 of 3"}, "run_times": ["r²SCAN relaxation in our DFT code (262 atoms): 150 s on 16 vCPUs (AMD EPYC).", "search of the defect's forms with the learned potential PET-MAD, 2 runs (261 atoms): 199 to 304 s each on 16 vCPUs (AMD EPYC, Intel Xeon).", "r²SCAN single point with a search for lower states in our DFT code (262 atoms): 126 s on 32 vCPUs (AMD EPYC).", "r²SCAN rough single points on the proposed forms in our DFT code, 4 runs (261 atoms): 62 to 314 s each on 16 vCPUs (AMD EPYC 9755, Intel Xeon 6975P-C).", "r²SCAN relaxation in our DFT code, 18 runs (261 to 262 atoms): 13 to 34 s each on one H100.", "relaxations with a learned potential, and not DFT, 6 runs (261 atoms): 8 to 17 s each on one shared H100.", "r²SCAN single point with a search for lower states in our DFT code, 5 runs (261 atoms): 15 to 26 s each on one H100.", "HSE06 relaxation in our DFT code, 2 runs (262 to 524 atoms): 30 to 64 s each on one H200.", "HSE06 single point with a search for lower states in our DFT code (262 atoms): 59 s on one H200.", "HSE06 relaxation in our DFT code, 8 runs (261 to 523 atoms): 21 to 183 s each on one H100.", "HSE06 single point with a search for lower states in our DFT code, 4 runs (261 atoms): 58 to 99 s each on one H100.", "HISS single point with a search for lower states in our DFT code, 4 runs (261 to 262 atoms): 80 to 102 s each on one H100.", "TASK single point with a search for lower states in our DFT code, 3 runs (261 atoms): 18 to 21 s each on one H100.", "TASK single point with a search for lower states in our DFT code (262 atoms): 118 s on 32 vCPUs (AMD EPYC)."]}